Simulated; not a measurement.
{"formula": "BaCuIO6", "space_group": "P312", "property": "band gap", "method": {"name": "HSE06, without phonons or spin–orbit coupling, but for the values that name the coupling", "program": "dft", "known_error": "In our tests on nine magnetic oxides of copper, HSE06's gap was always wider than the measured one, by 1.4 eV on average."}, "notes": ["Whether the gap is direct is judged in the zone of the magnetic cell, which is twice as large as the crystal's primitive cell and folds its bands.", "Excitations within a partly filled d shell can absorb light far below this gap.", "That is with the moments along c, and is only an estimate, since a magnet's band edges may be other states in the two methods.", "The remaining notes are on the crystal's structure and ground state.", "r²SCAN can choose the wrong magnetic order, or give one to a crystal that really has none."], "values": {"band_gap_eV": 2.83, "gap_type": "indirect", "least_direct_gap_eV": 2.87, "band_gap_with_spin_orbit_eV": 2.82}, "structure": {"cell": {"a": 5.156, "c": 5.801}, "sites": [["Ba", "1a", 0, 0, 0], ["Cu", "1d", "1/3", "2/3", 0.5], ["I", "1f", "2/3", "1/3", 0.5], ["O", "6l", 0.3898, 0.0154, 0.6866]], "relaxed_in": "r²SCAN", "starting_structure": "a calculated one from the Alexandria database"}, "ground_state": {"method": "r²SCAN", "program": "dft", "energy_above_hull_meV_per_atom": 0, "band_gap_eV": 1.35, "band_gap_with_spin_orbit_eV": 1.34, "magnetic_order": "antiferromagnetic"}, "notes_on_the_results": {"notes": ["The gap with spin–orbit coupling is HSE06's, less the 0.01 eV that the coupling takes from the gap in r²SCAN on this structure."]}, "run_times": {"this_property": ["HSE06 single point with band energies (18 atoms, 32 k-points, bands at 2 k-points, spin-polarised): 83 s on 16 vCPUs (Intel Xeon)."]}}